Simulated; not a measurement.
{"formula": "CoRu2Ga3", "space_group": "P4/mmm", "property": "Bader charges", "method": {"name": "r²SCAN, with Bader's analysis of the density", "program": "our DFT code", "known_error": "In our tests on over 100 crystals, our DFT code's and VASP's mean charges of an element differed by 0.01 e in the median, and by about 0.3 e at most, in perchlorates, where our DFT code's match a calculation with all the electrons."}, "notes": ["Sites are numbered by element in the order of the structure's list, and are given only where an element's atoms differ by 0.05 e or more.", "A Bader charge is not an oxidation state: in a salt it's usually smaller, and in an alloy it also counts how the atoms share the space.", "Our own script averages the atoms' charges, and gives any maximum of the density on a bond between two like atoms of a non-metal or metalloid to those atoms.", "Electrons between the atoms, as in an electride, count as an atom's unless the density has a maximum there.", "The remaining notes are on the crystal's structure and ground state.", "r²SCAN puts the magnetic metals Cr, Fe and Co too low in energy beside many of their compounds, so one that has been made can seem unstable, most of all where that element is among its competing phases.", "r²SCAN can give a metal moments that are too large, or that the real one lacks, and can choose the wrong order."], "caution": "The crystal's structure or ground state is in some doubt; see the notes after the results.", "values": {"mean_charges_e": {"Co": -0.25, "Ru": -0.6, "Ga": 0.48}, "charges_of_unlike_sites_e": {"Ga1": 0.56, "Ga2": 0.44}, "mean_basin_volumes_Å3": {"Co": 12.2, "Ru": 16.1, "Ga": 11.1}}, "structure": {"cell": {"a": 2.967, "c": 8.819}, "sites": [["Co", "1a", 0, 0, 0], ["Ru", "2g", 0, 0, 0.326], ["Ga", "1d", 0.5, 0.5, 0.5], ["Ga", "2h", 0.5, 0.5, 0.1581]], "relaxed_in": "r²SCAN", "starting_structure": "a calculated one from the Alexandria database"}, "ground_state": {"method": "r²SCAN", "program": "our DFT code", "energy_above_hull_meV_per_atom": 54, "magnetic_order": "antiferromagnetic"}, "notes_on_the_results": {"notes": ["The remaining notes are on the crystal's structure and ground state.", "In its magnetic order, a distortion strains the crystal by up to 0.6%, which is averaged out in the structure that is given."]}, "run_times": {"this_property": ["Our DFT code, r²SCAN single point with Bader charges (12 atoms, 528 k-points, spin-polarised): 67 s on 16 vCPUs (AMD EPYC)."]}}